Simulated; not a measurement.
{"formula": "MgZrP2", "space_group": "R-3m", "property": "Bader charges", "method": {"name": "r²SCAN, with Bader's analysis of the density", "program": "our DFT code", "known_error": "In our tests on over 100 crystals, our DFT code's and VASP's mean charges of an element differed by 0.01 e in the median, and by about 0.3 e at most, in perchlorates, where our DFT code's match a calculation with all the electrons."}, "notes": ["A Bader charge is not an oxidation state: in a salt it's usually smaller, and in an alloy it also counts how the atoms share the space.", "Our own script averages the atoms' charges, and gives any maximum of the density on a bond between two like atoms of a non-metal or metalloid to those atoms.", "Electrons between the atoms, as in an electride, count as an atom's unless the density has a maximum there."], "values": {"mean_charges_e": {"Mg": 1.68, "Zr": 1.92, "P": -1.8}, "mean_basin_volumes_Å3": {"Mg": 5.9, "Zr": 13.3, "P": 28.5}}, "structure": {"cell": {"a": 3.768, "c": 18.606}, "sites": [["Mg", "3a", 0, 0, 0], ["Zr", "3b", 0, 0, 0.5], ["P", "6c", 0, 0, 0.2485]], "relaxed_in": "r²SCAN", "starting_structure": "a calculated one from the Alexandria database"}, "ground_state": {"method": "r²SCAN", "program": "our DFT code", "energy_above_hull_meV_per_atom": 55, "magnetic_order": "none"}, "run_times": {"this_property": ["Our DFT code, r²SCAN single point with Bader charges (4 atoms, 2,916 k-points): 13 s on 4 vCPUs (Intel Xeon)."]}}